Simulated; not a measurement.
{"material": "Cu(111) on Nb₂O₅(111) (B-type pentoxide structure)", "family": "metal films on oxides and halides", "design": {"metal": "Cu(111)", "substrate": "Nb2O5(111)"}, "interface": "Cu(111) on Nb₂O₅(111) (B-type pentoxide structure)", "metal_structure": "fcc", "model": "A clean film on a clean face, at 0 K. It is strained to a common cell with at least six of its atoms to a layer, and never to a smaller one or a multiple of that, even where the two lattices match, so it usually meets the face at many different sites. The work of adhesion is the work to part them, or twice the metal's surface energy if that is less. The contact angle follows from it by the Young–Dupré equation.", "method": "r²SCAN+rVV10 with PAW at 450 eV, in the DFT code. The learned potential PET-MAD searched for the face's reconstruction and the film's placing, and DFT relaxed the lowest that it found, with the ceramic's lower half held and the film's outer layers rigid. There is no dipole correction. Each material's crystal and surface energy, and an insulator's band edges, were calculated once beforehand, and aren't among this design's timed runs.", "check_against_measurements": {"summary": "The work of adhesion was compared with published wetting, mostly read at second hand (Harding 1970, Ogino 1973, Li 1992, Gladkikh 2015, and others). Nearly all is of liquid drops, whose works were divided by 0.78, the median ratio of the liquids' measured tensions to the calculated surface energies. On 46 pairs, changes were 0.73 J/m² off, against 0.84 for predicting none, but changes of substrate alone were no better than predicting none, and Fe, Co and Ni on silica came out about 1 J/m² too low. So the least change is supported only for a change of metal. A single contact angle, fitted to all pairs, does better, at 0.60. Pairs that reacted in the laboratory were left out, though some are allowed here, such as Ti on MgO. The angle was not scored, and the height and the barrier are unchecked. Three pairs that were found later, on Y₂O₃ and BaTiO₃, were missed by 0.4 to 0.6 J/m², and leave those figures nearly as they are. Only 16 of the listed crystals were compared, so the rest are unchecked, as are films of Sb, Bi and compounds.", "properties": {"work of adhesion": {"bar": "missed, with an error in a change of 0.73 J/m² where at most 0.45 was allowed, and 73% of signs right where 80% were needed", "least_change_taken_as_resolved": "0.8 J/m²"}}, "failed": {"a work of adhesion's change between two substrates": "an error in a change of 0.68 J/m², against a bar of 0.45 and 0.60 for predicting no change"}}, "known_limit": "The work to part is the strained film's, while the metal's surface energy is the unstrained one. The contact angle, the cap on the work of adhesion and any interface energy therefore mix the two, and may be biased where the strain changes the film's area by over 5%, as it does in this cell. The size of that bias wasn't calculated.", "warnings": ["A barrier below about 1 eV may be no barrier at all, since r²SCAN's Fermi level stops near its own conduction edge, which lies up to 0.8 eV below HSE06's.", "There is no Hubbard U, and no spin unless the metal is a magnet, so electrons that pass to the oxide's cations are poorly described."], "work_of_adhesion_J_per_m2": 0.9, "work_to_part_J_per_m2": 0.9, "work_to_part_before_sides_relax_J_per_m2": 1.39, "work_to_part_by_PET_MAD_J_per_m2": 0.73, "given_back_as_sides_relax_J_per_m2": {"film": 0.07, "ceramic": 0.42}, "contact_angle_degrees": 121, "metal_surface_energy_J_per_m2": 1.85, "ceramic_surface_energy_mean_of_both_faces_J_per_m2": 0.99, "first_layer_above_highest_ceramic_atom_angstrom": 1.64, "first_layer_to_nearest_ceramic_atom": {"Cu–O": {"least_angstrom": 1.96, "mean_angstrom": 2.45, "film_atoms": 17, "film_atoms_near_the_least": 9, "near_means_within_angstrom": 0.35}, "Cu–Nb": {"least_angstrom": 2.78, "mean_angstrom": 3.24, "film_atoms": 17, "film_atoms_near_the_least": 7, "near_means_within_angstrom": 0.35}}, "in_the_top_angstrom_of_a_cell_of_the_bare_face": "5 O and 2 Nb", "area_angstrom2": 100.8, "film_principal_strains": [0.0557, 0.0226], "angle_as_laid_between_film_shortest_in_plane_bond_and_face_shortest_repeat_degrees": 19.4, "k_mesh": [4, 2, 1], "electron_barrier_with_HSE06_edges_eV": 0.49, "ceramic_HSE06_gap_on_its_mesh_eV": 4.18, "barrier_range_over_the_middle_atoms_eV": 0.34, "barrier_definition": "The bulk's HSE06 conduction edge, lined up on the electrostatic potential at the slab's middle atoms, less the slab's r²SCAN+rVV10 Fermi level. The range is the span of those atoms' line-ups. That span is between single sites of a thin, relaxed slab, and isn't the mean's error. In 173 test designs the innermost atoms alone moved the mean by at most about 0.25 eV.", "bulk_HSE06_and_r2SCAN_edges_seconds_on_16_CPUs": 34, "crystals": ["Nb₂O₅ is indexed in C2/c, with a = 12.775 Å, b = 4.868 Å, c = 5.549 Å, β = 105.1°, as DFT relaxed it. It started from the Crystallography Open Database's entry 1528678, which PET-MAD relaxed first."], "structure_relaxed_by_PET_MAD": {"cell_angstrom": [[6.835, 0.0, 0.0], [-0.772, 14.743, 0.0], [0.0, 0.0, 28.184]], "elements": ["O", "O", "O", "O", "O", "O", "O", "O", "Nb", "Nb", "Nb", "Nb", "O", "O", "O", "O", "Nb", "Nb", "Nb", "Nb", "O", "O", "O", "O", "O", "O", "O", "O", "O", "O", "O", "O", "O", "O", "O", "O", "Nb", "Nb", "Nb", "Nb", "O", "O", "O", "O", "Nb", "Nb", "Nb", "Nb", "O", "O", "O", "O", "O", "O", "O", "O", "O", "O", "O", "O", "O", "O", "O", "O", "Nb", "Nb", "Nb", "Nb", "O", "O", "O", "O", "Nb", "Nb", "Nb", "Nb", "O", "O", "O", "O", "O", "O", "O", "O", "Cu", "Cu", "Cu", "Cu", "Cu", "Cu", "Cu", "Cu", "Cu", "Cu", "Cu", "Cu", "Cu", "Cu", "Cu", "Cu", "Cu", "Cu", "Cu", "Cu", "Cu", "Cu", "Cu", "Cu", "Cu", "Cu", "Cu", "Cu", "Cu", "Cu", "Cu", "Cu", "Cu", "Cu", "Cu", "Cu", "Cu", "Cu", "Cu", "Cu", "Cu", "Cu", "Cu", "Cu", "Cu", "Cu", "Cu", "Cu", "Cu", "Cu", "Cu", "Cu", "Cu", "Cu", "Cu", "Cu", "Cu", "Cu", "Cu", "Cu", "Cu", "Cu", "Cu", "Cu", "Cu", "Cu", "Cu", "Cu"], "positions_angstrom": [[2.577, 1.034, 5.5], [2.191, 8.405, 5.5], [-0.389, 14.46, 5.932], [-0.003, 7.089, 5.932], [0.567, 2.934, 6.226], [0.181, 10.305, 6.226], [4.447, 2.813, 6.386], [4.061, 10.184, 6.386], [2.459, 2.632, 6.434], [2.073, 10.003, 6.434], [2.106, 6.618, 6.453], [1.72, 13.99, 6.453], [2.406, 4.895, 5.97], [2.02, 12.266, 5.97], [5.759, 5.018, 7.196], [5.373, 12.39, 7.196], [5.933, 3.211, 7.415], [5.547, 10.582, 7.415], [5.808, 6.946, 7.417], [5.422, 14.318, 7.417], [3.912, 7.046, 7.075], [3.526, 14.417, 7.075], [1.11, 6.429, 7.998], [0.724, 13.801, 7.998], [2.33, 2.026, 8.12], [1.944, 9.398, 8.12], [6.578, 1.318, 8.31], [6.192, 8.69, 8.31], [0.539, 3.811, 9.027], [0.153, 11.182, 9.027], [4.784, 3.158, 9.089], [4.398, 10.53, 9.089], [5.743, 6.174, 9.51], [5.357, 13.545, 9.51], [2.858, 5.498, 9.834], [2.472, 12.87, 9.834], [0.945, 5.501, 9.843], [0.559, 12.872, 9.843], [1.108, 1.869, 9.9], [0.722, 9.241, 9.9], [1.449, 0.139, 10.266], [1.063, 7.511, 10.266], [4.326, 0.739, 10.394], [3.94, 8.11, 10.394], [4.298, 6.369, 10.728], [3.908, 13.738, 10.724], [4.469, 2.739, 10.787], [4.075, 10.109, 10.78], [2.55, 2.716, 10.834], [2.152, 10.097, 10.849], [6.464, 2.113, 11.159], [6.07, 9.482, 11.151], [0.575, 5.082, 11.619], [0.165, 12.435, 11.601], [4.846, 4.445, 11.698], [4.459, 11.799, 11.687], [5.579, 6.947, 12.364], [5.186, 14.309, 12.372], [2.991, 6.315, 12.414], [2.59, 13.551, 12.369], [4.415, 1.867, 12.927], [4.01, 9.252, 12.9], [1.474, 1.246, 13.215], [1.079, 8.605, 13.124], [6.362, 1.241, 13.233], [5.974, 8.627, 13.215], [6.26, 4.994, 13.221], [5.848, 12.36, 13.218], [6.515, 3.25, 13.662], [6.121, 10.611, 13.646], [2.57, 3.76, 13.869], [2.168, 11.042, 14.345], [2.936, 1.931, 14.081], [2.536, 9.22, 14.04], [2.806, 5.682, 14.053], [2.415, 13.064, 14.058], [0.8, 5.82, 14.333], [0.426, 13.118, 14.263], [4.727, 5.324, 14.451], [4.308, 12.657, 14.455], [6.201, 0.78, 14.988], [5.79, 8.209, 14.984], [2.604, 14.834, 14.8], [2.962, 7.524, 14.905], [5.291, 4.682, 16.483], [7.383, 6.288, 16.501], [6.83, 9.048, 16.571], [6.291, 11.579, 16.685], [5.726, 14.305, 16.603], [5.882, 2.143, 16.561], [9.755, 5.462, 16.861], [9.247, 8.212, 16.67], [8.769, 10.776, 16.502], [8.107, 13.32, 16.735], [7.622, 16.07, 16.7], [7.876, 3.781, 16.616], [4.922, 7.268, 16.6], [4.336, 9.921, 16.707], [10.733, 12.48, 16.575], [9.989, 15.128, 16.675], [10.258, 2.939, 16.646], [4.987, 3.282, 18.565], [6.89, 4.992, 18.555], [6.407, 7.563, 18.577], [5.852, 10.16, 18.638], [5.325, 12.826, 18.592], [4.724, 15.399, 18.614], [9.329, 4.056, 18.703], [8.785, 6.747, 18.644], [8.294, 9.342, 18.575], [7.777, 11.879, 18.641], [7.191, 14.547, 18.64], [7.383, 2.391, 18.638], [4.495, 5.875, 18.623], [10.77, 8.417, 18.638], [10.22, 11.083, 18.612], [9.696, 13.628, 18.607], [9.131, 16.243, 18.673], [4.569, 1.804, 20.628], [6.489, 3.538, 20.628], [5.951, 6.14, 20.628], [5.412, 8.742, 20.628], [4.874, 11.343, 20.628], [4.336, 13.945, 20.628], [8.947, 2.671, 20.628], [8.408, 5.273, 20.628], [7.87, 7.874, 20.628], [7.332, 10.476, 20.628], [6.794, 13.078, 20.628], [6.255, 15.679, 20.628], [10.866, 4.405, 20.628], [10.328, 7.007, 20.628], [9.79, 9.609, 20.628], [9.252, 12.21, 20.628], [8.713, 14.812, 20.628], [5.49, 4.694, 22.684], [7.41, 6.429, 22.684], [6.872, 9.03, 22.684], [6.333, 11.632, 22.684], [5.795, 14.234, 22.684], [6.028, 2.093, 22.684], [9.868, 5.562, 22.684], [9.329, 8.163, 22.684], [8.791, 10.765, 22.684], [8.253, 13.367, 22.684], [7.714, 15.968, 22.684], [7.948, 3.827, 22.684], [4.952, 7.296, 22.684], [4.414, 9.898, 22.684], [10.711, 12.499, 22.684], [10.172, 15.101, 22.684], [10.406, 2.96, 22.684]]}, "structure_relaxed_by_DFT": {"cell_angstrom": [[6.835, 0.0, 0.0], [-0.772, 14.743, 0.0], [0.0, 0.0, 28.184]], "elements": ["O", "O", "O", "O", "O", "O", "O", "O", "Nb", "Nb", "Nb", "Nb", "O", "O", "O", "O", "Nb", "Nb", "Nb", "Nb", "O", "O", "O", "O", "O", "O", "O", "O", "O", "O", "O", "O", "O", "O", "O", "O", "Nb", "Nb", "Nb", "Nb", "O", "O", "O", "O", "Nb", "Nb", "Nb", "Nb", "O", "O", "O", "O", "O", "O", "O", "O", "O", "O", "O", "O", "O", "O", "O", "O", "Nb", "Nb", "Nb", "Nb", "O", "O", "O", "O", "Nb", "Nb", "Nb", "Nb", "O", "O", "O", "O", "O", "O", "O", "O", "Cu", "Cu", "Cu", "Cu", "Cu", "Cu", "Cu", "Cu", "Cu", "Cu", "Cu", "Cu", "Cu", "Cu", "Cu", "Cu", "Cu", "Cu", "Cu", "Cu", "Cu", "Cu", "Cu", "Cu", "Cu", "Cu", "Cu", "Cu", "Cu", "Cu", "Cu", "Cu", "Cu", "Cu", "Cu", "Cu", "Cu", "Cu", "Cu", "Cu", "Cu", "Cu", "Cu", "Cu", "Cu", "Cu", "Cu", "Cu", "Cu", "Cu", "Cu", "Cu", "Cu", "Cu", "Cu", "Cu", "Cu", "Cu", "Cu", "Cu", "Cu", "Cu", "Cu", "Cu", "Cu", "Cu", "Cu", "Cu"], "positions_angstrom": [[2.577, 1.034, 5.5], [2.191, 8.405, 5.5], [-0.389, 14.46, 5.932], [-0.003, 7.089, 5.932], [0.567, 2.934, 6.226], [0.181, 10.305, 6.226], [4.447, 2.813, 6.386], [4.061, 10.184, 6.386], [2.459, 2.632, 6.434], [2.073, 10.003, 6.434], [2.106, 6.618, 6.453], [1.72, 13.99, 6.453], [2.406, 4.895, 5.97], [2.02, 12.266, 5.97], [5.759, 5.018, 7.196], [5.373, 12.39, 7.196], [5.933, 3.211, 7.415], [5.547, 10.582, 7.415], [5.808, 6.946, 7.417], [5.422, 14.318, 7.417], [3.912, 7.046, 7.075], [3.526, 14.417, 7.075], [1.11, 6.429, 7.998], [0.724, 13.801, 7.998], [2.33, 2.026, 8.12], [1.944, 9.398, 8.12], [6.578, 1.318, 8.31], [6.192, 8.69, 8.31], [0.539, 3.811, 9.027], [0.153, 11.182, 9.027], [4.784, 3.158, 9.089], [4.398, 10.53, 9.089], [5.743, 6.174, 9.51], [5.357, 13.545, 9.51], [2.858, 5.498, 9.834], [2.472, 12.87, 9.834], [0.945, 5.501, 9.843], [0.559, 12.872, 9.843], [1.108, 1.869, 9.9], [0.722, 9.241, 9.9], [1.449, 0.139, 10.266], [1.063, 7.511, 10.266], [4.326, 0.739, 10.394], [3.94, 8.11, 10.394], [4.295, 6.376, 10.756], [3.904, 13.749, 10.749], [4.468, 2.748, 10.805], [4.074, 10.112, 10.797], [2.544, 2.721, 10.828], [2.15, 10.098, 10.836], [6.468, 2.12, 11.113], [6.076, 9.491, 11.113], [0.577, 5.087, 11.591], [0.166, 12.441, 11.578], [4.853, 4.437, 11.661], [4.462, 11.794, 11.661], [5.587, 6.937, 12.335], [5.186, 14.297, 12.341], [3.003, 6.314, 12.376], [2.597, 13.58, 12.34], [4.445, 1.888, 12.866], [4.029, 9.263, 12.862], [1.458, 1.238, 13.201], [1.064, 8.609, 13.152], [6.369, 1.246, 13.237], [5.974, 8.631, 13.224], [6.254, 5.007, 13.237], [5.827, 12.376, 13.229], [6.531, 3.249, 13.624], [6.122, 10.621, 13.629], [2.558, 3.758, 13.858], [2.157, 11.083, 14.191], [2.95, 1.925, 14.043], [2.548, 9.242, 14.042], [2.791, 5.672, 14.033], [2.387, 13.064, 14.038], [0.788, 5.831, 14.302], [0.398, 13.164, 14.223], [4.731, 5.317, 14.395], [4.304, 12.68, 14.422], [6.156, 0.779, 14.966], [5.717, 8.199, 14.957], [2.606, 14.846, 14.764], [2.957, 7.49, 14.84], [5.296, 4.673, 16.511], [7.372, 6.298, 16.528], [6.818, 9.046, 16.551], [6.27, 11.57, 16.666], [5.722, 14.277, 16.585], [5.855, 2.14, 16.55], [9.751, 5.475, 16.816], [9.226, 8.206, 16.618], [8.746, 10.756, 16.48], [8.102, 13.289, 16.719], [7.598, 16.056, 16.668], [7.84, 3.785, 16.617], [4.908, 7.254, 16.592], [4.311, 9.925, 16.655], [10.704, 12.474, 16.549], [9.964, 15.107, 16.639], [10.227, 2.939, 16.59], [4.954, 3.259, 18.542], [6.871, 4.979, 18.547], [6.391, 7.563, 18.542], [5.822, 10.147, 18.594], [5.31, 12.814, 18.561], [4.708, 15.386, 18.566], [9.321, 4.057, 18.654], [8.785, 6.748, 18.602], [8.281, 9.324, 18.548], [7.765, 11.862, 18.607], [7.186, 14.546, 18.592], [7.369, 2.377, 18.601], [4.475, 5.869, 18.592], [10.757, 8.418, 18.592], [10.21, 11.073, 18.577], [9.686, 13.624, 18.574], [9.117, 16.24, 18.623], [4.566, 1.801, 20.573], [6.486, 3.535, 20.573], [5.947, 6.137, 20.573], [5.409, 8.739, 20.573], [4.871, 11.34, 20.573], [4.332, 13.942, 20.573], [8.943, 2.668, 20.573], [8.405, 5.27, 20.573], [7.867, 7.872, 20.573], [7.328, 10.473, 20.573], [6.79, 13.075, 20.573], [6.252, 15.676, 20.573], [10.863, 4.403, 20.573], [10.325, 7.004, 20.573], [9.786, 9.606, 20.573], [9.248, 12.208, 20.573], [8.71, 14.809, 20.573], [5.487, 4.692, 22.629], [7.406, 6.426, 22.629], [6.868, 9.028, 22.629], [6.33, 11.629, 22.629], [5.792, 14.231, 22.629], [6.025, 2.09, 22.629], [9.864, 5.559, 22.629], [9.326, 8.161, 22.629], [8.788, 10.762, 22.629], [8.249, 13.364, 22.629], [7.711, 15.966, 22.629], [7.945, 3.824, 22.629], [4.948, 7.293, 22.629], [4.41, 9.895, 22.629], [10.707, 12.497, 22.629], [10.169, 15.098, 22.629], [10.403, 2.957, 22.629]]}, "run_times": ["search of a film's placings with PET-MAD (152 atoms): 166 s on 16 vCPUs (Intel Xeon).", "r²SCAN+rVV10 relaxation of a slab, 5 runs (68 to 152 atoms): 66 to 628 s each on 16 vCPUs (AMD EPYC, Intel Xeon).", "r²SCAN+rVV10 levels of a slab (152 atoms): 138 s on 16 vCPUs (AMD EPYC)."]}